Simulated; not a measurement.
{"formula": "Mg2TiO4", "space_group": "P4_122", "property": "point defect", "of": {"defect": "Nb on Ti's site"}, "method": {"name": "r²SCAN supercell at one k-point, searched from several starting structures in PBEsol, relaxed in VASP, given its energies by single points in our DFT code, corrected for its size, and set against HSE06's band edges", "program": "VASP 6.6.1 for the supercells' structures, with our DFT code for their energies, our DFT code for the band edges and the permittivity, our DFT code for the search for higher spins, and pydefect 0.10.1 for the correction", "known_error": "Twenty donors' levels were 0.15 eV from measured ones on average, but the seven deeper than 0.1 eV were 0.4 off and the worst 1.4; formation energies were 0.5 eV off for Schottky and Frenkel pairs, nearly all in halides, and a like calculation of neutral oxygen vacancies was 0.8 eV off. All those tests but the oxygen vacancies' had VASP's energies for the supercells, and not our DFT code's. For those energies the cells weren't relaxed again in our DFT code, which would usually change the energies only slightly. A capture's relaxation and emission peak are more sensitive to that."}, "notes": ["Charges from +1 to −1 were calculated, in a supercell of 112 atoms whose images lie 11.9 Å apart. There, at one mean-value k-point, away from Γ, VASP relaxed eight defect structures with PBEsol, and then, with r²SCAN, the best at each charge that the defect held. A relaxation stops, often at its first step in the second functional, once it is predicted to gain under 4 meV more in the first or 8 meV in the second, and that gain is counted. One that runs out of steps may have up to 50 meV left. The size correction (after Kumagai and Oba) uses a static permittivity of 13.0 to 18.7 by axis.", "Only the nearest neighbours are listed, so longer bonds may be left out. In such a compound of Ti, HSE06's gap may be too wide as well as too narrow, and the levels' depths err with it. The edges' error also passes into the formation energies of charged states, and of those with a shallow or localised carrier.", "The remaining notes are on the crystal's structure and ground state.", "In a wide-gap oxide of Ti, V, Nb, Ta, Mo or W, the gap in r²SCAN is typically 0 to 15% below the measured edge of absorption, by our tests."], "caution": "Some of these results are doubtful; see the notes after them.", "values": {"host_band_gap_eV": 5.23, "stable_charges": null, "transition_levels": [{"charges": "+1/0", "above_valence_band_eV": 4.43, "below_conduction_band_eV": 0.81}], "formation_energy_with_fermi_level_at_valence_band_top_eV": {"+1": -3.69, "0": 0.73}, "formation_energy_with_fermi_level_in_mid_gap_eV": -1.08, "growth_for_these_energies": {"favours_the_defect": "most", "chemical_potentials_from_elements_at_0_K_eV": {"Nb": -0.71, "Ti": -2.33}, "in_equilibrium_with": ["the phases into which the crystal would decompose, in its place", "solid MgO from the Materials Project", "solid MgNb₂O₄ from our own calculations", "solid Mg₄Nb₂O₉ from the Materials Project"]}, "unpaired_electrons": {"+1": 0, "0": 1}, "capture_of_a_carrier": {"charge_before": 0, "captures": "hole", "zero_phonon_line_eV": 4.43, "relaxation_energy_eV": 1.04, "mean_phonon_energy_meV": 74, "huang_rhys_factor": 14.0, "classical_barrier_to_nonradiative_capture_eV": 2.77, "emission_peak_if_radiative_eV": 3.39, "emission_width_at_300_K_eV": 0.69}}, "structure": {"cell": {"a": 5.978, "c": 8.396}, "sites": [["Mg", "4a", 0, 0.2485, 0], ["Mg", "4c", 0.2521, 0.2521, 0.375], ["Ti", "4b", 0.5, 0.2365, 0], ["O", "8d", 0.0266, 0.2627, 0.7523], ["O", "8d", 0.2607, 0.4831, 0.9834]], "relaxed_in": "r²SCAN", "starting_structure": "a calculated one from the Materials Cloud three-dimensional crystals database, as copied in the data set Massive Atomic Diversity"}, "ground_state": {"method": "r²SCAN", "program": "our DFT code", "energy_above_hull_meV_per_atom": 5, "magnetic_order": "none"}, "notes_on_the_results": {"notes": ["Aligned by the mean electrostatic potential, HSE06's valence-band top lies 0.74 eV below r²SCAN's, and its conduction-band bottom 0.54 eV above r²SCAN's, whose gap is 3.95 eV with the supercell's settings. Unless it is said below, a deep level stays put while those edges move, so its depth changes by that edge's shift.", "The formation energies and levels are from single points in our DFT code with r²SCAN, at the same k-point, on the structures that VASP relaxed: the perfect cell's and the defect's at charges of +1, 0 and −1. The elements' energies are our DFT code's too, as the chemical potentials are. The structures, the spins, the orbitals that decide which states count and the relaxation that follows a capture are VASP's. So are r²SCAN's own gap and band edges above, and the energy by which the perfect crystal traps a carrier, which therefore compares only roughly with the energies here.", "At a charge of +1, it has 6 O at 1.96 to 2.06 Å, where Ti had 6 O at 1.89 to 2.06 Å. At a charge of 0, with one unpaired electron and 85% of the atoms' spin on one Nb and one Ti, it has 6 O at 1.97 to 2.09 Å, where Ti had 6 O at 1.89 to 2.06 Å.", "These energies put the crystal 5 meV per atom above its competing phases of other formulas, which is within the functional's error, so it is taken as level with them, which narrows the chemical potentials' range or fixes them.", "Where a closed shell's last filled and first empty orbitals lay close in energy and were at least partly localised, our DFT code relaxed it in r²SCAN both without spin and as a triplet. For the charge of −1, where they lay 0.10 eV apart, the triplet puts an electron into the conduction band, and so isn't counted as a state of the defect; its total energy is 0.24 eV lower than the closed shell's. With the true, wider gap the defect might hold such a triplet, so the spin at −1 is unsure in r²SCAN. No state with opposed spins and no net moment was sought.", "For the charge of −1 the higher spin is passed over only for how its spread carriers are counted. With the true, wider gap the defect might hold them otherwise than in r²SCAN, and that spin might then be the lower. So the energy at a charge of −1 turns on that, and isn't settled. That leaves the list of stable charges unsettled.", "At a charge of 0 the defect can capture a hole from the valence-band top, which frees 4.43 eV. The atoms then move, by 1.5 amu^½ Å in mass-weighted distance, and give 1.04 eV to phonons, so the emission peaks at 3.39 eV. Of that relaxation, 0.37 eV is the correction for the cell's size, mostly for the ions' polarisation beyond it. The motion and its forces are only those within the cell. By the forces that set off that motion, the phonons' mean energy is 74 meV, and so the Huang–Rhys factor is 14. That makes the band 0.65 eV wide at half its height in the cold, and 0.69 eV at 300 K. The two states' parabolas cross 2.8 eV up, which is the classical barrier to capture without light. Any error in HSE06's gap passes into these energies. Stiff modes rule the phonons' mean energy, so the Huang–Rhys factor is a lower bound. The hole is taken from its band's edge, though by this method it first traps itself in this crystal, by 0.76 eV, which would lower the zero-phonon line by as much. In our tests in GaN, this method's emission peaks were 0.15 to 0.9 eV too low.", "Where Nb has a partly filled d or f shell, its levels are less sure, since r²SCAN misplaces such a shell. At a charge of −1 the extra electrons spread widely from each of the search's usual starting structures that settled in PBEsol, whose conduction band lies too low. So four distorted starting structures were relaxed again at a k-point where that band lies 0.07 eV higher. None gave a settled structure with those electrons localised in the gap. A DX centre isn't ruled out.", "This method gives each carrier all of its band edge's move from r²SCAN to HSE06, or none of it, though a carrier may really take a part. Carriers in a wide orbital are given all of it, which raises the calculated state by 1.1 eV at a charge of −1, and may be too much. So the energy at a charge of −1 turns on that, and isn't settled.", "These numbers aren't settled, and are only for information. The charges that came out stable are +1 and 0. With the Fermi level at the valence-band top, the formation energy came out at 6.76 eV at a charge of −1.", "O₂ is taken as no richer than at 1000 K and 1 bar, and all else is at 0 K. With the Fermi level less than 3.69 eV above the valence-band top its energy is below zero, so it would form until it had pushed the Fermi level back."]}, "run_times": {"this_property": ["Our DFT code, r²SCAN single point, 5 runs: from 13 s (28 atoms, 36 k-points) to 2.2 min (112 atoms, 1 k-point, spin-polarised) on 4 vCPUs, summing to 5.1 min.", "Our DFT code, HSE06 single point (28 atoms, 32 k-points): 52 s on 16 vCPUs (AMD EPYC).", "Our DFT code, r²SCAN single point with band energies (28 atoms, 64 k-points, bands at 4 k-points): 22 s on 4 vCPUs (AMD EPYC).", "Our DFT code, r²SCAN DFPT Γ-point phonons, permittivity and Born charges with their ground state (28 atoms, 36 k-points, further k-points of its own for the field's response): 76 s on 16 vCPUs (AMD EPYC).", "pydefect, finite-size charge corrections, 11 runs: 2 to 4 s each on 4 vCPUs, summing to 30 s.", "Our DFT code, r²SCAN relaxation of a supercell's atoms, to compare its spins, 2 runs (112 atoms, 1 k-point): 1.7 min (2 steps) and 6.1 min (spin-polarised, 5 steps) on 4 vCPUs (Intel Xeon).", "Its runs, timed or not, include those on the perfect crystal, and any on an element, but not those behind its hull of competing phases."]}}